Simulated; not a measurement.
{"formula": "Y3MgFe", "space_group": "C2/m", "property": "Bader charges", "method": {"name": "r²SCAN, with Bader's analysis of the density", "program": "our DFT code", "known_error": "In our tests on over 100 crystals, our DFT code's and VASP's mean charges of an element differed by 0.01 e in the median, and by about 0.3 e at most, in perchlorates, where our DFT code's match a calculation with all the electrons."}, "notes": ["Sites are numbered by element in the order of the structure's list, and are given only where an element's atoms differ by 0.05 e or more.", "A Bader charge is not an oxidation state: in a salt it's usually smaller, and in an alloy it also counts how the atoms share the space.", "Our own script averages the atoms' charges, and gives any maximum of the density on a bond between two like atoms of a non-metal or metalloid to those atoms.", "Electrons between the atoms, as in an electride, count as an atom's unless the density has a maximum there.", "The remaining notes are on the crystal's structure and ground state.", "r²SCAN puts the magnetic metals Cr, Fe and Co too low in energy beside many of their compounds, so one that has been made can seem unstable, most of all where that element is among its competing phases.", "r²SCAN can give a metal moments that are too large, or that the real one lacks, and can choose the wrong order."], "structure": {"cell": {"a": 16.6, "b": 3.622, "c": 9.081, "beta": 92.39}, "sites": [["Y", "4i", 0.0606, 0, 0.2372], ["Y", "4i", 0.2496, 0, 0.798], ["Y", "4i", 0.3981, 0, 0.4362], ["Mg", "4i", 0.4081, 0, 0.0662], ["Fe", "4i", 0.216, 0, 0.4402]], "relaxed_in": "r²SCAN", "starting_structure": "a calculated one from the Alexandria database"}, "values": {"mean_charges_e": {"Y": 0.89, "Mg": -0.96, "Fe": -1.71}, "charges_of_unlike_sites_e": {"Y1": 0.6, "Y2": 1.13, "Y3": 0.94}, "mean_basin_volumes_Å3": {"Y": 24.8, "Mg": 35.2, "Fe": 26.8}}, "ground_state": {"method": "r²SCAN", "program": "our DFT code", "energy_above_hull_meV_per_atom": 81, "magnetic_order": "antiferromagnetic"}, "run_times": {"this_property": ["Our DFT code, r²SCAN single point with Bader charges (20 atoms, 160 k-points, spin-polarised): 3.0 min on 16 vCPUs (Intel Xeon)."]}}